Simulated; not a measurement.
{"formula": "MgGa2", "space_group": "Cmmm", "property": "electric field gradients and quadrupole couplings", "method": {"name": "r²SCAN", "program": "dft", "known_error": "In our tests on 74 crystals, 83 quadrupole couplings of various elements lay typically 10% from the measured ones, and within 25% four times in five, though small ones can be far off."}, "notes": ["The gradients are for atoms at rest. Vzz is the tensor's principal value of largest size. A coupling is the size of eQVzz/h, for the isotope's tabulated quadrupole moment Q (Stone, IAEA, INDC(NDS)-0833, 2021). A site's number counts its element's sites in the structure's order."], "caution": "Some of these results are doubtful; see the notes after them.", "values": {"sites": {"Mg": {"Vzz_1e21_V_per_m2": 0.03}, "Ga1": {"Vzz_1e21_V_per_m2": -2.62, "asymmetry": 0.87, "Vzz_axis": "along a", "isotope": "69Ga", "quadrupole_coupling_size_MHz": 10.9, "highest_NQR_line_MHz": 6.08}, "Ga2": {"Vzz_1e21_V_per_m2": 2.94, "asymmetry": 0.16, "Vzz_axis": "along a", "isotope": "69Ga", "quadrupole_coupling_size_MHz": 12.1, "highest_NQR_line_MHz": 6.1}, "Ga3": {"Vzz_1e21_V_per_m2": 2.83, "asymmetry": 0.69, "Vzz_axis": "along b", "isotope": "69Ga", "quadrupole_coupling_size_MHz": 11.7, "highest_NQR_line_MHz": 6.31}}}, "structure": {"cell": {"a": 4.13, "b": 12.656, "c": 4.143}, "sites": [["Mg", "4i", 0, 0.3403, 0], ["Ga", "2a", 0, 0, 0], ["Ga", "2c", 0.5, 0, 0.5], ["Ga", "4j", 0, 0.1711, 0.5]], "relaxed_in": "r²SCAN", "starting_structure": "a calculated one from the Alexandria database"}, "ground_state": {"method": "r²SCAN", "program": "dft", "energy_above_hull_meV_per_atom": 83, "magnetic_order": "none"}, "notes_on_the_results": {"notes": ["By Löwdin's projections, Ga1's p orbital along the axis of Vzz holds 0.80 electrons, and the two across it 0.69 each on average; Ga2's p orbital along the axis of Vzz holds 0.62 electrons, and the two across it 0.80 each on average; Ga3's p orbital along the axis of Vzz holds 0.71 electrons, and the two across it 0.89 each on average. These counts move charge from anions to cations, so they compare only between sites with like neighbours, and to about 0.03 electron. In our tests an imbalance of under 0.2 electron followed the gradient poorly.", "At Mg, a coarser mesh of k-points may change the gradient by up to a quarter, or by 0.04 × 10²¹ V/m² where it is small.", "At Mg the asymmetry comes out as 0.16, and 25Mg's coupling and highest NQR line as 0.152 and 0.045 MHz. Only Vzz is given as a value, and it shows only that the gradient is near zero, since in a metal so small a one may be mostly the k-mesh's noise.", "Where the asymmetry is near 1, Vzz's sign and axis say little.", "The remaining notes are on the crystal's structure and ground state.", "The crystal's relaxation began in space group P2/m with 6 atoms in the primitive cell, and ended within 0.03 Å of the higher symmetry of space group Cmmm.", "The crystal lies 83 meV per atom above another structure of this formula, a measured one (COD 1523559) in space group P6_3/mmc."]}, "run_times": {"this_property": ["r²SCAN single point with electric field gradients (6 atoms, 3,900 k-points): 31 s on 16 vCPUs (Intel Xeon).", "r²SCAN single point with electric field gradients (6 atoms, 1,728 k-points): 39 s on 4 vCPUs (Intel Xeon).", "r²SCAN single point (6 atoms, 768 k-points): 30 s on 4 vCPUs (Intel Xeon).", "Together these used 13 vCPU-minutes."]}}